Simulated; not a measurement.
{"material": "amorphous Si₈₈Zr₁₂ oxynitride with 46% N", "nominal_atomic_percent": {"N": 28.48, "O": 33.44, "Si": 33.51, "Zr": 4.57}, "how_its_cells_were_made": "The learned potential PET-MAD-S 1.6 cooled 6 melts of about 99 atoms (starting temperature 3700 to 4300 K) at 81 to 95 K/ps, with its pressure corrected to DFT's, to 45% of their starting temperature, and then to 300 K in a few ps. VASP, in r²SCAN+rVV10 without spin, then relaxed each glass's atoms and volume at 0 K. Springs kept the hot anions from pairing. So fast a quench leaves more disorder than a real glass has, and the composition may really crystallise or unmix.", "cell": "Number 4 of 6. One cell's values scatter about the glass's.", "atoms_in_the_cell": {"N": 28, "O": 32, "Si": 33, "Zr": 4}, "structure": {"method": "A learned potential's quench, last relaxed in r²SCAN+rVV10 by our DFT code.", "cubic_cell_side_angstrom": 10.699, "positions_angstrom": {"N": [[10.52, 1.52, 6.47], [3.75, 9.76, 6.29], [6.27, 9.33, 2.14], [6.42, 3.76, 6.11], [6.47, 9.52, 10.4], [4.71, 1.82, 10.59], [8.23, 6.93, 6.54], [1.94, 5.59, 2.67], [0.42, 6.6, 5.25], [6.22, 7.5, 4.5], [5.21, 1.35, 6.26], [3.76, 9.65, 0.21], [0.19, 9.04, 9.77], [8.35, 8.38, 8.93], [7.01, 1.25, 1.29], [9.18, 0.18, 8.5], [1.75, 3.8, 0.16], [1.92, 6.96, 10.45], [6.59, 3.76, 0.11], [10.7, 6.77, 8.03], [0.8, 4.1, 6.17], [3.61, 0.51, 8.53], [10.06, 9.05, 6.59], [2.45, 8.41, 8.32], [0.51, 10.27, 2.13], [6.53, 10.12, 7.63], [2.57, 2.06, 6.58], [1.41, 9.01, 4.51]], "O": [[10.44, 1.78, 0.59], [2.3, 5.84, 7.43], [7.59, 5.53, 9.12], [9.18, 3.88, 7.33], [4.54, 3.24, 8.03], [4.52, 7.45, 0.83], [9.07, 8.21, 4.37], [3.53, 7.32, 5.41], [4.07, 4.05, 1.89], [9.25, 3.34, 4.78], [2.54, 3.38, 3.99], [4.48, 5.43, 3.92], [8.08, 3.55, 2.53], [7.83, 1.51, 6.57], [7.08, 1.63, 9.21], [6.85, 1.88, 4.08], [8.89, 10.21, 0.57], [4.13, 9.15, 3.74], [10.22, 5.05, 2.98], [0.87, 2.3, 8.88], [9.37, 4.95, 0.28], [8.05, 5.65, 4.26], [3.58, 4.31, 5.94], [4.33, 5.39, 9.53], [2.42, 8.33, 2.09], [2.17, 1.09, 0.08], [9.06, 1.06, 2.77], [0.16, 7.51, 2.74], [5.25, 5.89, 6.64], [5.53, 7.83, 8.51], [1.24, 10.67, 7.6], [6.24, 10.05, 4.92]], "Si": [[4.04, 1.77, 7.42], [3.25, 4.63, 3.13], [6.37, 2.11, 10.63], [9.3, 7.76, 7.61], [5.23, 8.92, 0.73], [3.09, 8.86, 4.96], [7.63, 0.73, 7.99], [9.38, 9.58, 9.67], [1.09, 8.92, 2.75], [7.23, 10.28, 1.03], [4.94, 4.21, 6.72], [10.04, 3.14, 6.18], [0.63, 6.16, 3.57], [4.89, 6.52, 5.02], [7.7, 1.96, 2.69], [5.42, 10.36, 6.31], [10.61, 8.29, 5.14], [8.87, 4.41, 3.62], [5.76, 9.03, 3.75], [10.24, 10.62, 7.17], [1.11, 2.26, 10.51], [1.21, 1.67, 7.46], [6.69, 8.88, 8.81], [7.9, 4.67, 10.44], [2.96, 8.08, 0.61], [7.92, 7.17, 4.88], [0.84, 5.82, 6.77], [3.62, 0.55, 10.29], [1.06, 7.8, 9.14], [2.8, 9.9, 7.73], [6.61, 2.14, 5.66], [10.07, 0.53, 1.6], [2.29, 3.43, 5.59]], "Zr": [[0.77, 5.38, 0.81], [7.67, 5.09, 7.22], [4.04, 3.83, 10.68], [3.82, 6.79, 8.3]]}}, "density": {"method": "The volume that VASP's r²SCAN+rVV10 gave after the learned potential's quench.", "known_error": "It was 4% from the measured density (root mean square) in 45 oxide glasses and dense films.", "g_per_cm3": 2.98}, "thermal_conductivity": {"method": "Calculated by the harmonic theory of Allen and Feldman, in r²SCAN+rVV10 without spin, by our plane-wave PAW DFT code. That relaxed the cell's atoms again at its volume, to 0.003 eV/Å, and found its force constants by perturbation theory, at 500 eV and Γ. They were interpolated to 4×4×4 wavevectors, with the long-ranged forces of the Born charges. A mode's diffusivity sums its couplings to the others by the heat flux, and we gave that sum's delta function a Gaussian's standard deviation of 1.7 meV, which is four spacings of the lower half of the modes. The modes have Bose–Einstein statistics, and the structure is frozen at every temperature. Anharmonicity, the long free paths of sound waves, any electrons' heat and a film's interfaces are left out.", "known_error": "It usually reads low, and it failed its check on films. For about 55 bulk oxide glasses at room temperature, it gave a median 0.8 of the measured value, and 0.65 to 1.1 for eight in ten. About a quarter of those were measured as diffusivities, which we multiplied by our own heat capacities. For 19 oxide and nitride films the median was 0.8 too, but that range was 0.5 to 1.6, and it predicted the changes between one laboratory's films no better than assuming none. In–Zn and In–Ga–Zn oxides read 0.45 to 0.75, and no oxide of Hf or Zr could be checked. Other temperatures are nearly unchecked, and the cold values can be much lower still, as Si₃N₄'s was at 100 K.", "at_300_k_w_per_m_k": 0.982, "along_x_y_and_z_at_300_k_w_per_m_k": [1.07, 0.92, 0.957], "by_temperature_w_per_m_k": {"100 K": 0.424, "150 K": 0.629, "200 K": 0.781, "250 K": 0.895, "300 K": 0.982, "400 K": 1.1, "500 K": 1.18, "600 K": 1.22}}, "dielectric_response": {"method": "Perturbation theory in r²SCAN+rVV10 by our DFT code, on a shifted 2×2×2 mesh, with the ions' part from the harmonic modes at Γ. One soft mode can dominate that part in a cell.", "known_error": "These weren't themselves checked against measurements. In 356 oxide cells both constants were a median 2% above those of a method in VASP, whose static constant erred by about 25% against measured oxides. That one was 1.6 to 1.8 times too high for five of nine films with much La or Zr, and only 0.4 to 0.6 of the four highest measured constants, those of Nb₂O₅, SrTa₂O₆, LaLuO₃ and a bismuth borate.", "electronic_dielectric_constant": 3.32, "static_dielectric_constant": 9.97, "mean_born_charges_e": {"N": -2.31, "O": -1.95, "Si": 3.3, "Zr": 4.53}}, "run_times": ["r²SCAN+rVV10 relaxation, perturbation theory with a field and Allen–Feldman sums in our DFT code (97 atoms): 340 s on 16 vCPUs (AMD EPYC)."]}